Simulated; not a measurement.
{"formula": "CeMgTcN3", "space_group": "P2_1/m", "property": "relaxed structure and formation energy", "method": {"name": "r²SCAN", "program": "dft", "known_error": "On compounds other than oxides and halides in our tests, it missed measured formation enthalpies by 0.06 eV per atom and volumes by 1.6% on average. Its competing phases and elements may have used any of our builds. Put on one zero, their energies agreed within 0.13 meV per atom in nine of ten, but about one magnetic run in fifty ended in another state."}, "notes": ["A learned potential took the relaxation's first steps, and DFT finished it. No distortion of lower symmetry was looked for, except any that an order of spins or orbitals brings, so the crystal may be unstable against one.", "The hull is built from a list of measured and predicted phases of these elements, in the same method. Most of those were relaxed by a learned potential and then loosely by DFT, which in a few left the potential's cell as it was.", "In our tests the cohesive energies of 22 transition metals missed by 0.4 eV per atom on average, and a compound carries its elements' errors in proportion.", "The density takes Tc's mass number as 98.", "A label such as N1 counts that element's sites, in the structure's order.", "The formation energy is relative to fcc Ce, hcp Mg, hcp Tc and N₂ molecules.", "Our list of phases has no other structure of this formula, so none was compared.", "Technetium has no stable isotope, so this crystal is radioactive."], "caution": "Some of these results are doubtful; see the notes after them.", "structure": {"cell": {"a": 5.699, "b": 3.162, "c": 8.422, "beta": 106.98}, "sites": [["Ce", "2e", 0.0304, 0.25, 0.2153], ["Mg", "2e", 0.6415, 0.25, 0.4191], ["Tc", "2e", 0.5039, 0.25, 0.876], ["N", "2e", 0.1852, 0.25, 0.6743], ["N", "2e", 0.2546, 0.25, 0.0081], ["N", "2e", 0.6553, 0.25, 0.6723]], "relaxed_in": "r²SCAN", "before_relaxation": {"source": "a calculated one from the Alexandria database", "space_group": "P2_1/m", "cell": {"a": 5.702, "b": 3.186, "c": 8.505, "beta": 107.12}, "sites": [["Ce", "2e", 0.0301, 0.25, 0.2125], ["Mg", "2e", 0.6466, 0.25, 0.4209], ["Tc", "2e", 0.505, 0.25, 0.8749], ["N", "2e", 0.1817, 0.25, 0.6744], ["N", "2e", 0.254, 0.25, 0.0078], ["N", "2e", 0.6549, 0.25, 0.673]]}}, "values": {"formation_energy_eV_per_atom": -0.964, "energy_above_hull_meV_per_atom": 73, "cohesive_energy_eV_per_atom": 5.35, "band_gap_eV": 0.44, "gap_is_direct": false, "least_direct_gap_eV": 0.5, "density_g_per_cm3": 6.96, "volume_Å3_per_atom": 12.09, "magnetic_order": "none", "dimensions_of_bonding": 3, "is_polar": false, "nearest_neighbours_Å": {"Tc–N": 2.04, "Mg–N": 2.11, "Ce–N": 2.35}, "neighbours": {"Ce": "7 N at 2.35 to 2.63 Å, 4 Ce (2 at 3.16 and 2 at 3.88 Å), 4 Mg (1 at 3.18, 1 at 3.40 and 2 at 3.48 Å) and 5 Tc (2 at 3.32, 2 at 3.37 and 1 at 3.49 Å)", "Mg": "5 N (1 at 2.11, 2 at 2.13 and 2 at 2.28 Å) [distorted MgN₅ square pyramid]", "Tc": "5 N at 2.04 to 2.14 Å, 4 Tc (2 at 2.63 and 2 at 3.16 Å), 2 Mg at 2.86 Å and 5 Ce (2 at 3.32, 2 at 3.37 and 1 at 3.49 Å)", "N1": "1 Tc at 2.09 Å, 2 Mg at 2.13 Å and 2 Ce at 2.35 Å", "N2": "3 Tc (1 at 2.04 and 2 at 2.14 Å) and 3 Ce (1 at 2.45 and 2 at 2.63 Å)", "N3": "3 Mg (1 at 2.11 and 2 at 2.28 Å), 1 Tc at 2.13 Å and 2 Ce at 2.37 Å"}, "shortest_distances_of_other_pairs_Å": {"Mg–Mg": 2.87}, "lowest_mixture_of_other_formulas": [{"formula": "Ce2TcN3", "space_group": "Immm", "share_of_atoms": 0.5, "formation_energy_eV_per_atom": -1.363, "structure_is_by_analogy": true}, {"formula": "Mg2TcN3", "space_group": "P-1", "share_of_atoms": 0.5, "formation_energy_eV_per_atom": -0.711, "structure_is_by_analogy": true}], "energy_above_that_mixture_meV_per_atom": 73}, "notes_on_the_results": {"notes": ["With a gap as narrow as this crystal's, r²SCAN can put the wrong valley lowest, as it does in Ge.", "Through its 7 N, Ce shares faces with 2 Ce, edges with 2 Ce, 2 Mg and 5 Tc, and corners with 6 Mg and 3 Tc. Through its 5 N, Mg shares edges with 2 Ce, 4 Mg and 2 Tc, and corners with 6 Ce and 1 Tc. Through its 5 N, Tc shares edges with 5 Ce, 2 Mg and 2 Tc, and corners with 3 Ce, 1 Mg and 2 Tc (Tc–N–Tc 95°).", "No moments survive from a start with parallel spins.", "The band gap is indirect, from a point near k = (0.02, 0.13, 0.01) to a point near k = (0.4, 0, −0.23). The least direct gap lies at a point near k = (0.43, 0, −0.11). Here k is in the reciprocal axes of the conventional cell.", "In r²SCAN, a gap as narrow as this crystal's is often half the real one, or less."]}, "run_times": {"relaxation_and_ground_state": ["The learned potential PET-MAD, first guess at the structure, which DFT may not use (12 atoms): 12 s on 4 vCPUs (AMD EPYC).", "r²SCAN single point, 3 runs (12 atoms): from 11 s (60 k-points, spin-polarised) to 27 s (288 k-points) on 4 vCPUs, summing to 64 s.", "r²SCAN relaxation (12 atoms, 120 k-points, 8 steps): 11 s on 16 vCPUs (Intel Xeon).", "r²SCAN single point with band energies (12 atoms, 150 k-points, bands at 254 k-points): 12 s on 16 vCPUs (Intel Xeon).", "r²SCAN single point with band energies, 2 runs (12 atoms, 150 k-points): 12 s (bands at 10 k-points) and 24 s (bands at 57 k-points) on 4 vCPUs (Intel Xeon).", "Together these used 14 vCPU-minutes."]}}